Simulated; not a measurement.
{"formula": "NbMnPd4", "space_group": "C2/m", "property": "plasma frequency and Fermi velocity", "method": {"name": "r²SCAN", "program": "The DFT code and BoltzTraP2 26.3.1", "known_error": "In our tests on 28 metals, its plasma frequencies missed the measured ones by 13% in the median and were mostly too high, most of all in the magnets Fe and FeSn, at 1.7 and 2.6 times the measured."}, "notes": ["BoltzTraP2 interpolated the bands from 4537 irreducible k-points. The sums over the Fermi surface are at 300 K, without spin–orbit coupling, averaged over magnetic domains. The plasma frequency is Drude's, unscreened. All electrons are taken to have one mean free path λ, which isn't calculated. Correlations that make electrons heavier are left out.", "These are the figures of the magnetic order that is given, and can change much with that order.", "The remaining notes are on the crystal's structure and ground state.", "r²SCAN can give a metal moments that are too large, or that the real one lacks, and can choose the wrong order."], "values": {"plasma_frequency_eV": 3.69, "rms_fermi_velocity_1e5_m_per_s": 3.97, "resistivity_times_mean_free_path_1e-16_ohm_m2": 15.7, "lowest_plasma_frequency_eV": 2.78, "highest_plasma_frequency_eV": 4.9, "resistivity_times_mean_free_path_along_best_axis_1e-16_ohm_m2": 9.9, "resistivity_times_mean_free_path_along_worst_axis_1e-16_ohm_m2": 23.7}, "structure": {"cell": {"a": 9.309, "b": 2.813, "c": 7.665, "beta": 114.37}, "sites": [["Nb", "2a", 0, 0, 0], ["Mn", "2c", 0, 0, 0.5], ["Pd", "4i", 0.3316, 0, 0.1702], ["Pd", "4i", 0.339, 0, 0.6644]], "relaxed_in": "r²SCAN", "starting_structure": "a calculated one from the Alexandria database"}, "ground_state": {"method": "r²SCAN", "program": "dft", "energy_above_hull_meV_per_atom": 73, "magnetic_order": "antiferromagnetic"}, "notes_on_the_results": {"notes": ["The plasma frequency is 4.90 eV along b, 3.02 at 9° from the normal to the ab plane and 2.78 at 9° from a, with a root mean square of 3.69. On their own k-mesh, these sums have 0.50 states per eV and atom at the Fermi level.", "The resistivity times λ is 9.90 × 10⁻¹⁶ Ω m² along b, 20.8 at 3° from the normal to the ab plane and 23.7 at 3° from a, with a harmonic mean of 15.7."]}, "run_times": {"this_property": ["r²SCAN single point with band energies, 21 runs (12 atoms, 480 k-points, spin-polarised): from 46 s (bands at 212 k-points) to 3.3 min (bands at 413 k-points) on 16 vCPUs, summing to 36 min.", "BoltzTraP2, band interpolation and Boltzmann transport, 3 runs (12 atoms, 12 bands): from 6 s (212 irreducible k-points) to 12 s (1,673 irreducible k-points) on 4 vCPUs (Intel Xeon), summing to 25 s.", "BoltzTraP2, band interpolation and Boltzmann transport (12 atoms, 12 bands, 4,537 irreducible k-points): 42 s on 32 vCPUs (Intel Xeon).", "Together these used 9.9 vCPU-hours."]}}